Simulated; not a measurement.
{"material": "amorphous Ga₀.₈B₀.₂O₁.₀₉N₀.₂₇ on 4H-SiC", "family": "amorphous insulators on GaN and silicon carbide", "design": {"channel": "4H-SiC", "host": "Ga", "guest": "B", "share": 0.2, "nitrogen": 0.2}, "what": "one cell of amorphous Ga₀.₈B₀.₂O₁.₀₉N₀.₂₇", "formula": "Ga44B11N15O60", "method": "Quenched from the melt with the learned potential PET-MAD, which also gave the vibrations, and relaxed with its cell in r²SCAN (our DFT code). The gap with vibrations is from one snapshot, so its difference from the gap at rest is noisy. A gap is at Γ. It passes over one filled level for every 20 anions, and up to as many empty ones that are spread over fewer than ten atoms. The optical permittivity is from r²SCAN in VASP.", "check_against_measurements": {"summary": "Barriers for holes were compared with 18 photoemission values from three groups, mostly of simple oxides on GaN. A change of insulator within one group's values was 0.63 eV off, against 1.03 eV for predicting no change, but among the metal oxides alone it was hardly better than predicting no change. Barriers for electrons failed the same check (1.6 eV off, no better than no change), and oxynitrides, the interface's own dipole and the other properties are unchecked.", "properties": {"barrier for holes": {"bar": "missed, with an error in a change of 0.63 eV, where 0.5 was allowed and predicting no change gives 1.03", "least_change_taken_as_resolved": "0.65 eV"}}, "failed": {"barrier for electrons": "an error in a change of 1.63 eV, against a bar of 0.50 and 1.60 for predicting no change"}}, "known_limit": "Against 12 measured cases on GaN and SiC, ten of this method's conduction edges were within about 0.8 eV, as often high as low. MgO's was about 3 eV too low, and that of an oxide of Al and Ti 1.5 eV too high. So a change in the barrier for electrons between insulators was no better than predicting none.", "caveats": ["By our own rule, a cell is partly crystallised if its cations' strongest Bragg peak is over half a perfect crystal's. Glassy ones have 0.15 to 0.4 of it, and some lie between.", "The hybrid's gaps of these glasses can miss those of real films by about 2 eV either way. Silica's is 9.9 eV against a measured 8.9 (Afanas'ev and Stesmans, 2000), and MgO's barriers on GaN are 2.3 eV for holes and 0.1 for electrons, against a measured 1.2 and 2.8 (Supardan and colleagues, 2019)."], "quench_ps": 14.7, "partly_crystallised": false, "density_g_cm3": 4.63, "optical_permittivity_zz": 3.572, "gap_ev": {"r2scan": 2.669, "hse06": 3.675, "dielectric_dependent_pbe0": 4.682, "dielectric_dependent_pbe0_with_vibrations": 4.326}, "cations": {"B": {"anions_around": 3.0, "median_bond_angstrom": 1.39}, "Ga": {"anions_around": 4.341, "median_bond_angstrom": 1.904}}, "largest_force_left_ev_angstrom": 0.06, "structure_from_learned_potential": {"lattice_angstrom": [[11.61, 0.0, 0.0], [0.0, 11.61, 0.0], [0.0, 0.0, 11.61]], "sites_fractional": [["O", 0.8812, 0.2137, 0.3808], ["O", 0.011, 0.6352, 0.1184], ["B", 0.8356, 0.3109, 0.9743], ["O", 0.7379, 0.4009, 0.6827], ["O", 0.5961, 0.2703, 0.7783], ["Ga", 0.2259, 0.2484, 0.1465], ["O", 0.4092, 0.2089, 0.853], ["O", 0.9879, 0.0926, 0.5836], ["O", 0.3721, 0.5428, 0.9172], ["Ga", 0.2717, 0.6168, 0.3536], ["O", 0.3021, 0.4358, 0.3611], ["Ga", 0.7067, 0.2189, 0.6751], ["O", 0.6693, 0.2224, 0.5202], ["Ga", 0.8787, 0.3756, 0.7407], ["O", 0.8604, 0.3272, 0.0852], ["B", 0.6844, 0.9484, 0.758], ["O", 0.1485, 0.4699, 0.0022], ["Ga", 0.8292, 0.0874, 0.2856], ["Ga", 0.4487, 0.3081, 0.7176], ["O", 0.3778, 0.8132, 0.5629], ["Ga", 0.4943, 0.6495, 0.9082], ["B", 0.1902, 0.3812, 0.9421], ["B", 0.1956, 0.8509, 0.2708], ["B", 0.3002, 0.4399, 0.2402], ["O", 0.4123, 0.9857, 0.3601], ["O", 0.0973, 0.3326, 0.1963], ["Ga", 0.627, 0.513, 0.7094], ["O", 0.2149, 0.4081, 0.5958], ["O", 0.8684, 0.2118, 0.6992], ["Ga", 0.9461, 0.5131, 0.4154], ["Ga", 0.4914, 0.8218, 0.1048], ["O", 0.3398, 0.3544, 0.1732], ["O", 0.5962, 0.8183, 0.4453], ["O", 0.5367, 0.4153, 0.4642], ["O", 0.2798, 0.7782, 0.3039], ["N", 0.1999, 0.6256, 0.7174], ["O", 0.388, 0.9085, 0.0224], ["N", 0.6794, 0.3768, 0.2872], ["Ga", 0.4699, 0.543, 0.5368], ["Ga", 0.0235, 0.2603, 0.3212], ["Ga", 0.9772, 0.7425, 0.4903], ["Ga", 0.7892, 0.4269, 0.1817], ["O", 0.9669, 0.6666, 0.3519], ["Ga", 0.5902, 0.2576, 0.2234], ["Ga", 0.0858, 0.0149, 0.2163], ["Ga", 0.4783, 0.8622, 0.6812], ["Ga", 0.2066, 0.348, 0.4506], ["N", 0.7411, 0.9166, 0.8678], ["O", 0.7708, 0.5637, 0.0957], ["O", 0.7232, 0.6231, 0.3222], ["N", 0.2372, 0.0942, 0.192], ["O", 0.7974, 0.8008, 0.2278], ["N", 0.4519, 0.476, 0.6925], ["O", 0.4194, 0.6373, 0.4167], ["Ga", 0.8601, 0.8054, 0.885], ["Ga", 0.6615, 0.7671, 0.3102], ["O", 0.8106, 0.4458, 0.4673], ["O", 0.8052, 0.2049, 0.9337], ["O", 0.1994, 0.2688, 0.985], ["O", 0.4064, 0.995, 0.7432], ["Ga", 0.8738, 0.6464, 0.2139], ["N", 0.0249, 0.8227, 0.8869], ["Ga", 0.0617, 0.7691, 0.0469], ["N", 0.6278, 0.6045, 0.5705], ["Ga", 0.6685, 0.5114, 0.4218], ["Ga", 0.0804, 0.4914, 0.1529], ["Ga", 0.259, 0.1607, 0.8769], ["N", 0.6374, 0.8651, 0.6811], ["Ga", 0.3342, 0.9016, 0.8623], ["Ga", 0.759, 0.1051, 0.0438], ["N", 0.503, 0.1752, 0.3311], ["B", 0.946, 0.1131, 0.69], ["O", 0.9704, 0.5951, 0.5615], ["O", 0.8497, 0.6547, 0.8441], ["O", 0.9267, 0.4821, 0.249], ["O", 0.206, 0.7129, 0.9793], ["O", 0.0521, 0.391, 0.4236], ["O", 0.6261, 0.569, 0.8638], ["N", 0.1392, 0.87, 0.1564], ["O", 0.9673, 0.0487, 0.7847], ["Ga", 0.6791, 0.7602, 0.5697], ["N", 0.2162, 0.0129, 0.9277], ["Ga", 0.2319, 0.7535, 0.6043], ["Ga", 0.5104, 0.2504, 0.4735], ["Ga", 0.0914, 0.9644, 0.8314], ["Ga", 0.7612, 0.304, 0.4169], ["O", 0.8263, 0.8154, 0.5092], ["N", 0.1891, 0.1587, 0.7321], ["N", 0.2461, 0.5486, 0.2004], ["O", 0.1739, 0.2054, 0.3885], ["O", 0.515, 0.0208, 0.1833], ["B", 0.4813, 0.0616, 0.295], ["Ga", 0.2568, 0.976, 0.0795], ["O", 0.6571, 0.0661, 0.7427], ["B", 0.8487, 0.9139, 0.4387], ["O", 0.6295, 0.8331, 0.0269], ["O", 0.1637, 0.9403, 0.3448], ["B", 0.6567, 0.9237, 0.9591], ["O", 0.979, 0.1198, 0.2273], ["N", 0.6048, 0.0423, 0.9856], ["O", 0.2149, 0.8564, 0.7559], ["B", 0.5423, 0.0892, 0.089], ["Ga", 0.4374, 0.8082, 0.4019], ["O", 0.2347, 0.0258, 0.524], ["Ga", 0.1079, 0.5364, 0.6123], ["O", 0.5163, 0.7923, 0.2537], ["O", 0.7229, 0.1593, 0.1903], ["Ga", 0.1485, 0.3073, 0.7048], ["O", 0.4374, 0.7742, 0.8186], ["O", 0.0247, 0.4085, 0.7048], ["Ga", 0.7759, 0.5597, 0.9381], ["O", 0.8406, 0.4059, 0.8976], ["Ga", 0.079, 0.9787, 0.5237], ["Ga", 0.5545, 0.1361, 0.8563], ["Ga", 0.2995, 0.6036, 0.0504], ["O", 0.9644, 0.9252, 0.4158], ["Ga", 0.141, 0.7234, 0.8301], ["O", 0.2261, 0.3916, 0.8277], ["O", 0.7698, 0.9815, 0.3879], ["Ga", 0.3144, 0.5214, 0.7723], ["B", 0.8282, 0.8652, 0.1325], ["O", 0.8819, 0.8033, 0.0505], ["O", 0.0879, 0.8252, 0.5728], ["O", 0.1908, 0.6338, 0.4889], ["Ga", 0.3134, 0.1011, 0.6414], ["O", 0.4501, 0.6749, 0.0596], ["N", 0.4043, 0.2227, 0.5883], ["O", 0.8226, 0.9821, 0.1314], ["O", 0.5258, 0.2045, 0.0846], ["Ga", 0.27, 0.07, 0.3678]]}, "structure_after_r2scan": {"lattice_angstrom": [[11.56, 0.08, -0.117], [0.08, 11.573, 0.325], [-0.117, 0.325, 11.692]], "sites_fractional": [["O", 0.8867, 0.2175, 0.3835], ["O", 0.0185, 0.6295, 0.1124], ["B", 0.8287, 0.3159, 0.9761], ["O", 0.7332, 0.4022, 0.6816], ["O", 0.5855, 0.2734, 0.7615], ["Ga", 0.2263, 0.2462, 0.1499], ["O", 0.4047, 0.2077, 0.8412], ["O", 0.9675, 0.0672, 0.6036], ["O", 0.3752, 0.5432, 0.9147], ["Ga", 0.2757, 0.6133, 0.3517], ["O", 0.3126, 0.4315, 0.3683], ["Ga", 0.7035, 0.2233, 0.6698], ["O", 0.6665, 0.2204, 0.5168], ["Ga", 0.8748, 0.3765, 0.7424], ["O", 0.8513, 0.3302, 0.0861], ["B", 0.6789, 0.9522, 0.7572], ["O", 0.1652, 0.4697, 0.0049], ["Ga", 0.8359, 0.0951, 0.2927], ["Ga", 0.4351, 0.3091, 0.7024], ["O", 0.3788, 0.8123, 0.5604], ["Ga", 0.4948, 0.65, 0.909], ["B", 0.1975, 0.381, 0.9432], ["B", 0.1952, 0.8464, 0.2666], ["B", 0.306, 0.4341, 0.2488], ["O", 0.4094, 0.9848, 0.3617], ["O", 0.0952, 0.3301, 0.1915], ["Ga", 0.6195, 0.5078, 0.7197], ["O", 0.2127, 0.4116, 0.5999], ["O", 0.8654, 0.2147, 0.6982], ["Ga", 0.9543, 0.5063, 0.4113], ["Ga", 0.4945, 0.8102, 0.1031], ["O", 0.3401, 0.3477, 0.1846], ["O", 0.5967, 0.8184, 0.4434], ["O", 0.5485, 0.4203, 0.4726], ["O", 0.285, 0.7753, 0.2971], ["N", 0.1983, 0.6304, 0.7149], ["O", 0.3899, 0.9032, 0.0225], ["N", 0.6764, 0.3698, 0.28], ["Ga", 0.4734, 0.5455, 0.5371], ["Ga", 0.0327, 0.2639, 0.3277], ["Ga", 0.9773, 0.7407, 0.4786], ["Ga", 0.7866, 0.4293, 0.1839], ["O", 0.9729, 0.6674, 0.3425], ["Ga", 0.5916, 0.2534, 0.2178], ["Ga", 0.0829, 0.0128, 0.2089], ["Ga", 0.4744, 0.8685, 0.677], ["Ga", 0.2362, 0.3295, 0.4685], ["N", 0.7351, 0.9171, 0.8677], ["O", 0.7725, 0.5699, 0.0944], ["O", 0.723, 0.6185, 0.3339], ["N", 0.2353, 0.0884, 0.1898], ["O", 0.7965, 0.8006, 0.2286], ["N", 0.4469, 0.4768, 0.6902], ["O", 0.4213, 0.6399, 0.4171], ["Ga", 0.8581, 0.8068, 0.89], ["Ga", 0.664, 0.764, 0.3139], ["O", 0.8197, 0.4353, 0.47], ["O", 0.7969, 0.212, 0.9358], ["O", 0.2048, 0.2664, 0.9863], ["O", 0.3992, 0.9986, 0.7326], ["Ga", 0.881, 0.6477, 0.2041], ["N", 0.0226, 0.8225, 0.887], ["Ga", 0.0692, 0.7679, 0.0439], ["N", 0.6286, 0.6088, 0.583], ["Ga", 0.6835, 0.5217, 0.455], ["Ga", 0.0904, 0.4891, 0.1529], ["Ga", 0.2557, 0.1623, 0.8744], ["N", 0.6346, 0.8737, 0.6771], ["Ga", 0.3328, 0.904, 0.8611], ["Ga", 0.7586, 0.105, 0.0468], ["N", 0.5022, 0.1749, 0.329], ["B", 0.9395, 0.1124, 0.704], ["O", 0.9708, 0.5907, 0.5511], ["O", 0.8458, 0.6613, 0.8421], ["O", 0.9256, 0.4813, 0.2502], ["O", 0.2102, 0.7125, 0.9747], ["O", 0.0688, 0.3881, 0.4225], ["O", 0.624, 0.5653, 0.8679], ["N", 0.1383, 0.8692, 0.1519], ["O", 0.9709, 0.0675, 0.8088], ["Ga", 0.678, 0.7661, 0.5749], ["N", 0.2185, 0.0131, 0.928], ["Ga", 0.2338, 0.751, 0.5949], ["Ga", 0.5093, 0.2563, 0.4637], ["Ga", 0.0907, 0.966, 0.8376], ["Ga", 0.7586, 0.3039, 0.4108], ["O", 0.8253, 0.8111, 0.5073], ["N", 0.1844, 0.1642, 0.7282], ["N", 0.2522, 0.5446, 0.203], ["O", 0.1852, 0.204, 0.3848], ["O", 0.5093, 0.0249, 0.185], ["B", 0.4779, 0.0636, 0.2949], ["Ga", 0.2618, 0.9749, 0.0801], ["O", 0.6485, 0.0708, 0.7416], ["B", 0.8454, 0.9148, 0.4405], ["O", 0.633, 0.8322, 0.0308], ["O", 0.1611, 0.9295, 0.3409], ["B", 0.6555, 0.9254, 0.961], ["O", 0.983, 0.1219, 0.2349], ["N", 0.6048, 0.0442, 0.9878], ["O", 0.2088, 0.8653, 0.7583], ["B", 0.5406, 0.091, 0.0886], ["Ga", 0.4384, 0.8091, 0.3971], ["O", 0.2214, 0.0213, 0.5261], ["Ga", 0.112, 0.5414, 0.6072], ["O", 0.5181, 0.7912, 0.253], ["O", 0.7227, 0.1509, 0.1902], ["Ga", 0.1412, 0.3145, 0.7089], ["O", 0.4383, 0.7798, 0.8186], ["O", 0.0197, 0.415, 0.712], ["Ga", 0.777, 0.5623, 0.9383], ["O", 0.8379, 0.4115, 0.896], ["Ga", 0.0682, 0.9729, 0.5349], ["Ga", 0.5555, 0.1427, 0.8558], ["Ga", 0.3018, 0.5958, 0.0479], ["O", 0.962, 0.9273, 0.4188], ["Ga", 0.1403, 0.7279, 0.8247], ["O", 0.2267, 0.3936, 0.8287], ["O", 0.767, 0.9863, 0.3884], ["Ga", 0.3144, 0.5238, 0.7722], ["B", 0.8311, 0.8643, 0.1318], ["O", 0.882, 0.7957, 0.0559], ["O", 0.0841, 0.8152, 0.5733], ["O", 0.195, 0.6358, 0.4845], ["Ga", 0.301, 0.1033, 0.6358], ["O", 0.455, 0.6654, 0.0601], ["N", 0.38, 0.2379, 0.5655], ["O", 0.8373, 0.981, 0.122], ["O", 0.5277, 0.2076, 0.0777], ["Ga", 0.262, 0.059, 0.3668]]}, "run_times": ["r²SCAN and HSE06 on the channel's crystal in our DFT code (8 atoms): 8 s on 16 vCPUs (Intel Xeon).", "melt, quench and vibrations of the glass with PET-MAD, 6 runs (130 atoms): 2,756 to 4,116 s each on 4 vCPUs (AMD EPYC).", "r²SCAN relaxation of the glass in our DFT code, 6 runs (130 atoms): 317 to 562 s each on 16 vCPUs (Intel Xeon).", "levels of the glass in our DFT code, once with HSE06 and twice with dielectric-dependent PBE0, 6 runs (130 atoms): 560 to 943 s each on 16 vCPUs (Intel Xeon).", "melt and quench of the insulator on the channel with PET-MAD, 10 runs (297 atoms): 691 to 2,737 s each on 16 vCPUs (AMD EPYC, Intel Xeon).", "r²SCAN relaxation of the stack in our DFT code, 10 runs (393 atoms): 170 to 499 s each on 16 vCPUs (Intel Xeon)."]}